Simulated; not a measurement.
{"conductor": "Ta (bcc)", "space_group": "Im-3m (229)", "shape": "a free-standing wire along [100]", "atoms_in_the_bare_cut's_repeat": "Ta25", "nominal_diameter_nm_at_r²SCAN's_lattice": 1.32, "series": ["The wires of Ta (bcc) along [100]", "Conductors' bare wires of about 1.25 nm in diameter"], "about": "The ballistic conductance counts the channels that are open along the current, with the atoms at rest. It's the most that this perfect periodic structure could pass, with ideal contacts, and isn't a resistivity: a real line conducts far less once it's longer than a mean free path, and roughness can scatter its surface's states most.", "method": "Plane-wave PAW DFT in VASP, in r²SCAN, PBEsol, RPBE and PBEsol+SOC, at 450 eV, with the datasets Ta_pv, about 11 Å of vacuum and no dipole correction. The structure is r²SCAN's, and in PBEsol and RPBE it's scaled evenly to that method's own bulk volume, without being relaxed again. PBEsol+SOC adds spin–orbit coupling to PBEsol's converged potential, without further self-consistency. The self-consistent run, which gives the work function, has a Gaussian smearing of 0.06 eV, and k-points that span 60 Å or more. In its fixed potential we took the bands and their slopes at 57 k-points in r²SCAN, on a mesh that is 3 times as fine near the Fermi level. Our own script then continued each level linearly across its cell of that mesh, found the chemical potential at 300 K, and averaged the number of open channels over the electrons' energies. The bulk's values are calculated likewise, along the same direction. The nominal diameter and cross-section are those of a cylinder that holds the conductor's atoms at the bulk's mean volume for an atom. The excess energy is at 0 K, over as much of the bulk crystal as its atoms make. 1 fΩ m² is 10⁻¹⁵ Ω m², and one quantum is 77.5 µS.", "structure_found_by": "Of the round cuts of about this diameter through the crystal, we took the one that breaks the fewest bonds for its girth, by a count of bonds and not by DFT. It keeps r²SCAN's bulk lattice along its axis, in the shortest repeat. PBEsol relaxed all its atoms, both as cut and from a shaken start with no symmetry. The shaken one ended no lower, to within 8 meV, so r²SCAN then relaxed the other. Longer repeats and other packings weren't searched, so it needn't be the lowest form, and a real wire might reconstruct or break up. r²SCAN's relaxation has 0.1 eV of smearing, and k-points that span 40 Å or more. With those it also tried a start with parallel moments and one with mixed signs. The cell is 0.037 eV lower with moments, so it was relaxed again with them, and the other methods start from those. Each method's final run also started from larger moments, whose state is taken, with no further relaxation, if it's over 3 meV lower. r²SCAN was also searched again with its final run's settings, from parallel and mixed moments, and the lowest settled state is taken if it's over 3 meV lower, in that method alone and with no further relaxation. Another magnetic order may be lower still.", "tests": "Our sums gave free electrons' exact conductance within 1% in one, two and three dimensions, but they can miscount at a node or a small gap, usually upwards, unless the mesh there is very fine. Several metals' bulk conductances are within about 1% of those that a second code, our DFT code, gave by another method, and CoSi's and CuAl2's within 3%. A finer mesh moved most tested bulks' by at most about 1%. In six wires, of Cu, Ru, Mo, NiAl, CoSi and NbAs, a cutoff of 600 eV, 5 Å more vacuum or denser k-points in the self-consistent run moved r²SCAN's conductance by at most 1.3%, its excess energy by 0.2% and its work function by 0.09 eV (2%). Two other settings matter more. ", "lab_check": "The conductance hasn't been checked against measurements. The work functions missed our check, on 24 clean faces of ten elements, in films of 1.5 nm or more, against Derry, Kern and Worth's recommended values (as arXiv:1902.07811 quotes them). On average r²SCAN's were 0.28 eV (5.9%) off, PBEsol's 0.20 eV (4.2%) and RPBE's 0.41 eV (8.7%), mostly too low, where our mark was 5%. Their changes between faces were 38 to 43% off, against a mark of 35%, though about 89% had the right sign.", "doubts": ["Some of these results are doubtful; see the notes after them."], "results": {"r²SCAN": {"ballistic_conductance_along": {"[100]": {"in_quanta_of_2e2_over_h": 22.6, "per_area_of_the_cross_section_per_fOhm_m2": 1.28, "the_bulk's_per_fOhm_m2": 1.76, "over_the_bulk's": 0.728, "quanta_with_the_chemical_potential_shifted_by_eV": {"-0.2": 23.3, "-0.1": 23.9, "+0.1": 21.7, "+0.2": 20.5}, "percent_in_the_up_spin": 53, "conductivity_over_the_bulk's_if_all_states_had_one_lifetime": 0.582}}, "density_of_states_at_the_chemical_potential_per_eV_and_atom_of_the_conductor": 1.12, "the_bulk's_density_of_states": 1.22, "work_function_eV": 4.22, "excess_energy_eV_per_atom": 0.928, "excess_energy_per_nominal_surface_J_m2": 2.71, "moments_in_the_atoms'_spheres_muB": {"least": 0.01, "most": 0.13, "sum": 1.08}}, "PBEsol": {"lengths_scaled_by": 0.992, "ballistic_conductance_along": {"[100]": {"in_quanta_of_2e2_over_h": 25.5, "per_area_of_the_cross_section_per_fOhm_m2": 1.46, "the_bulk's_per_fOhm_m2": 1.85, "over_the_bulk's": 0.792, "quanta_with_the_chemical_potential_shifted_by_eV": {"-0.2": 25.1, "-0.1": 27.6, "+0.1": 23.1, "+0.2": 21.3}, "conductivity_over_the_bulk's_if_all_states_had_one_lifetime": 0.555}}, "density_of_states_at_the_chemical_potential_per_eV_and_atom_of_the_conductor": 1.46, "the_bulk's_density_of_states": 1.26, "work_function_eV": 4.26, "excess_energy_eV_per_atom": 0.943, "excess_energy_per_nominal_surface_J_m2": 2.8, "moments_in_the_atoms'_spheres_muB": "none"}, "RPBE": {"lengths_scaled_by": 1.0092, "ballistic_conductance_along": {"[100]": {"in_quanta_of_2e2_over_h": 22.7, "per_area_of_the_cross_section_per_fOhm_m2": 1.26, "the_bulk's_per_fOhm_m2": 1.74, "over_the_bulk's": 0.724, "quanta_with_the_chemical_potential_shifted_by_eV": {"-0.2": 22.8, "-0.1": 25.3, "+0.1": 22.7, "+0.2": 20.5}, "percent_in_the_up_spin": 51, "conductivity_over_the_bulk's_if_all_states_had_one_lifetime": 0.523}}, "density_of_states_at_the_chemical_potential_per_eV_and_atom_of_the_conductor": 1.48, "the_bulk's_density_of_states": 1.33, "work_function_eV": 4.06, "excess_energy_eV_per_atom": 0.825, "excess_energy_per_nominal_surface_J_m2": 2.37, "moments_in_the_atoms'_spheres_muB": {"least": 0.0, "most": 0.05, "sum": 0.45}}, "PBEsol+SOC": {"lengths_scaled_by": 0.992, "ballistic_conductance_along": {"[100]": {"in_quanta_of_2e2_over_h": 24.2, "per_area_of_the_cross_section_per_fOhm_m2": 1.39, "the_bulk's_per_fOhm_m2": 1.86, "over_the_bulk's": 0.747, "quanta_with_the_chemical_potential_shifted_by_eV": {"-0.2": 23.1, "-0.1": 26.6, "+0.1": 22.1, "+0.2": 20.5}, "conductivity_over_the_bulk's_if_all_states_had_one_lifetime": 0.483}}, "density_of_states_at_the_chemical_potential_per_eV_and_atom_of_the_conductor": 1.49, "the_bulk's_density_of_states": 1.3}}, "agreement_on_the_conductance_per_area": {"[100]": {"range_across_methods_as_percent_of_their_mean": 15, "it_is": "below the bulk's in every method"}}, "inside_the_wire": {"about": "In r²SCAN. The shares of the conductance along [100] weigh each state by its projections on the atoms' spheres, which favour d orbitals.", "a_bond_joins_atoms_of_the_ideal_cut_within_A": 3.44, "percent_of_the_bulk's_bonds_lost": 22, "mean_change_in_a_bond's_length_percent": -1.9, "widest_distance_across_between_nuclei_A": 12.5, "percent_of_atoms_that_lost_a_bond": 64, "percent_of_the_conductance_on_those": 69}, "structure_in_r²SCAN": {"repeat_A": [[3.3087, 0.0, 0.0]], "currents'_directions": {"[100]": [1.0, 0.0, 0.0]}, "atoms_A": [["Ta", 0.0, 6.05, 10.479], ["Ta", 1.654, 8.407, 10.479], ["Ta", 1.654, 3.693, 10.479], ["Ta", 1.654, 6.05, 12.836], ["Ta", 1.654, 6.05, 8.122], ["Ta", 0.0, 8.344, 12.773], ["Ta", 0.0, 3.756, 8.185], ["Ta", 0.0, 8.344, 8.185], ["Ta", 0.0, 3.756, 12.773], ["Ta", 0.0, 10.66, 10.479], ["Ta", 0.0, 1.44, 10.479], ["Ta", 0.0, 6.05, 15.09], ["Ta", 0.0, 6.05, 5.868], ["Ta", 1.654, 10.622, 12.785], ["Ta", 1.654, 10.622, 8.172], ["Ta", 1.654, 8.356, 15.051], ["Ta", 1.654, 8.356, 5.906], ["Ta", 1.654, 3.744, 15.051], ["Ta", 1.654, 3.744, 5.906], ["Ta", 1.654, 1.478, 12.785], ["Ta", 1.654, 1.478, 8.172], ["Ta", 0.0, 10.483, 14.912], ["Ta", 0.0, 1.617, 6.046], ["Ta", 0.0, 10.483, 6.046], ["Ta", 0.0, 1.617, 14.912]], "their_moments_muB": [0.02, 0.02, 0.02, 0.02, 0.02, 0.0, 0.0, 0.0, 0.0, 0.1, 0.1, 0.1, 0.1, 0.01, 0.01, 0.01, 0.01, 0.01, 0.01, 0.01, 0.01, 0.16, 0.16, 0.16, 0.16]}, "notes_on_the_results": {"doubts": ["It has moments in r²SCAN, unlike the bulk in these runs. r²SCAN tends to overestimate a metal's moments, so they may be too large or spurious.", "The methods differ by over half on the largest moment, which is part of their spread."]}, "run_times": ["r²SCAN relaxation of a bulk crystal, in VASP, 2 runs (1 atoms): 11 to 31 s each on 16 vCPUs (AMD EPYC, Intel Xeon).", "r²SCAN bands of a bulk crystal, in VASP (1 atoms): 319 s on 16 vCPUs (Intel Xeon).", "PBEsol relaxation of a bulk crystal, in VASP, 2 runs (1 atoms): 5 to 12 s each on 16 vCPUs (AMD EPYC, Intel Xeon).", "PBEsol bands of a bulk crystal, in VASP (1 atoms): 77 s on 16 vCPUs (AMD EPYC).", "RPBE relaxation of a bulk crystal, in VASP, 2 runs (1 atoms): 8 to 14 s each on 16 vCPUs (AMD EPYC).", "RPBE bands of a bulk crystal, in VASP (1 atoms): 88 s on 16 vCPUs (AMD EPYC).", "PBEsol bands with spin–orbit coupling of a bulk crystal, in VASP (1 atoms): 309 s on 16 vCPUs (Intel Xeon).", "PBEsol relaxation of a wire, in VASP, 2 runs (25 atoms): 1,066 to 2,442 s each on 32 vCPUs (AMD EPYC, Intel Xeon).", "r²SCAN relaxation of a wire, in VASP, 2 runs (25 atoms): 1,380 to 1,390 s each on 32 vCPUs (AMD EPYC).", "r²SCAN single point of a wire, in VASP, 5 runs (25 atoms): 1,283 to 4,246 s each on 32 vCPUs (AMD EPYC).", "r²SCAN bands of a wire, in VASP (25 atoms): 2,996 s on 32 vCPUs (AMD EPYC).", "r²SCAN single point of a bulk crystal, in VASP (1 atoms): 61 s on 16 vCPUs (Intel Xeon).", "PBEsol bands of a wire, in VASP (25 atoms): 4,419 s on 32 vCPUs (AMD EPYC).", "PBEsol single point of a wire, in VASP (25 atoms): 651 s on 32 vCPUs (AMD EPYC).", "PBEsol single point of a bulk crystal, in VASP (1 atoms): 25 s on 16 vCPUs (AMD EPYC).", "RPBE bands of a wire, in VASP (25 atoms): 2,785 s on 32 vCPUs (AMD EPYC).", "RPBE single point of a wire, in VASP (25 atoms): 553 s on 32 vCPUs (Intel Xeon).", "RPBE single point of a bulk crystal, in VASP (1 atoms): 13 s on 16 vCPUs (Intel Xeon).", "PBEsol bands with spin–orbit coupling of a wire, in VASP (25 atoms): 9,809 s on 32 vCPUs (AMD EPYC)."]}